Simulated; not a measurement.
{"formula": "CaMnO2Cl", "space_group": "C2/m", "property": "refractive index and optical absorption", "method": {"name": "r²SCAN+U by independent particles, moved to HSE06's gap, without excitons, local fields, phonons or spin–orbit coupling", "program": "dft", "known_error": "We have no test on magnets, and in our tests on 54 other crystals with direct gaps over 1.2 eV, it missed the refractive index measured below the gap by 3% on average."}, "notes": ["In a magnet one shift for all transitions is crude, and those within an ion's own shell, which colour many such crystals, are missing.", "The onsets share the error of HSE06's gap. In our tests on 44 magnetic insulators of 3d metals, HSE06 missed the measured gap, mostly an edge of absorption, by 0.7 eV on average, and was usually too wide.", "Coordinates of k are in the reciprocal axes of the conventional cell.", "The remaining notes are on the crystal's structure and ground state.", "In our tests on oxides, the gap in r²SCAN with a U missed measured ones by 0.5 eV on average, and was about as often too wide as too narrow.", "r²SCAN+U can choose the wrong magnetic order, or give one to a crystal that really has none."], "structure": {"cell": {"a": 9.826, "b": 3.803, "c": 8.922, "beta": 103.35}, "sites": [["Ca", "4i", 0.1034, 0, 0.2939], ["Mn", "4i", 0.3525, 0, 0.9755], ["O", "4i", 0.1947, 0, 0.0682], ["O", "4i", 0.4746, 0, 0.8424], ["Cl", "4i", 0.1641, 0, 0.6212]], "relaxed_in": "r²SCAN+U (U = 1.7 eV on Mn)", "starting_structure": "a calculated one, made by putting other elements into a structure from the Materials Project or the Crystallography Open Database and relaxing it with the learned potential PET-OMat"}, "values": {"refractive_index_at_long_wavelengths": 1.89, "electronic_permittivity": 3.58, "refractive_index_at_589_nm": 1.95, "refractive_index_at_589_nm_by_polarisation": {"at 39° from c": 1.8, "at 26° from a": 2.01, "along b": 2.03}, "birefringence_at_long_wavelengths": 0.181, "birefringence_at_589_nm": 0.231, "abbe_number": 16, "onset_of_direct_absorption_at_1_per_μm_eV": 3.03, "onset_above_band_gap_eV": 0.12, "onset_of_direct_absorption_at_10_per_μm_eV": 3.67, "direct_absorption_at_589_nm_per_μm": 0, "efficiency_of_an_ideal_solar_cell_0.5_μm_thick_by_direct_absorption_percent": 3.8}, "ground_state": {"method": "r²SCAN+U", "program": "dft", "energy_above_hull_meV_per_atom": 13, "magnetic_order": "antiferromagnetic"}, "notes_on_the_results": {"notes": ["Every transition is moved up by 1.41 eV, which makes the least direct gap 3.03 eV, as in HSE06. The band gap in HSE06 is 2.91 eV, and without phonons nothing is absorbed between the two.", "The transition across r²SCAN+U's least direct gap, at the zone-boundary point k = (1, 0, −0.5), is weak: its Kane energy 2|p|²/m is 0.05 eV, as a mean over polarisations. The first transition at that point whose mean Kane energy is 1 eV or more lies 0.65 eV higher.", "Some polarisation reaches 1 per μm at 3.03 eV, and at 4.21 eV all of them do, a spread of 1.19 eV. The first polarisation lies at 6° from a and the last at 36° from c, 61° apart. In between, the strongest absorption falls back to 1.8 per μm, at 3.62 eV.", "Up to 10 eV, the mean ε₂, smoothed by 0.1 eV, has peaks of 0.61 at 3.2 eV, 2.1 at 3.8 eV, 2.0 at 5.7 eV and 3.0 at 7.8 eV.", "Sunlight (AM1.5G) offers 2.4 mA/cm² above the band gap of 2.91 eV, of which a film 500 nm thick on a mirror, with no reflection at its front, absorbs 1.6 by direct transitions. With only the radiative loss of a perfect absorber with that gap, a film's efficiency would be 3.8%."]}, "run_times": {"this_property": ["HSE06 single point with band energies (10 atoms, 60 k-points, bands at 5 k-points, spin-polarised): 40 s on 16 vCPUs (AMD EPYC).", "r²SCAN+U single point with independent-particle optics (10 atoms, 240 k-points, 98 bands, k·p interpolation between the k-points, spin-polarised): 60 s on 16 vCPUs (AMD EPYC).", "r²SCAN+U single point with independent-particle optics (10 atoms, 240 k-points, 1 k-point for the optics, 36 empty bands, spin-polarised): 35 s on 16 vCPUs (AMD EPYC).", "Together these used 36 vCPU-minutes."]}}